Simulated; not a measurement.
{"formula": "RbP7", "space_group": "Pbcm", "property": "spin–orbit splittings at the band edges", "method": {"name": "r²SCAN with spin–orbit coupling", "program": "dft", "known_error": "In our tests on 11 semiconductors with no atom heavier than tellurium, r²SCAN's split-off energies were typically 5% under the measured ones (in Carrier and Wei, arXiv:cond-mat/0403409), while its gaps are usually too narrow, and its spin splittings have had only one test against measurement (Sakano et al., arXiv:1205.3005)."}, "notes": ["The bands, and so the gap, were made self-consistent with spin–orbit coupling, with no atom moved.", "The crystal has an inversion, which with time reversal keeps every level twofold, so no band's spins are split.", "Coordinates of k are in the reciprocal axes of the conventional cell.", "The remaining notes are on the crystal's structure and ground state.", "The gap in r²SCAN+rVV10 is typically 20 to 30% too narrow, by our tests."], "structure": {"cell": {"a": 8.824, "b": 9.247, "c": 9.686}, "sites": [["Rb", "4c", 0.2072, 0.25, 0], ["P", "4d", 0.0782, 0.6883, 0.25], ["P", "4d", 0.2469, 0.5225, 0.25], ["P", "4d", 0.4464, 0.6561, 0.25], ["P", "8e", 0.1659, 0.6187, 0.6346], ["P", "8e", 0.4036, 0.6777, 0.5909]], "relaxed_in": "r²SCAN+rVV10", "starting_structure": "a guess, made by putting other elements into another crystal's structure, and relaxing or resizing it with learned potentials"}, "values": {"r²SCAN_gap_without_the_coupling_eV": 1.43, "r²SCAN_gap_with_the_coupling_eV": 1.43, "valence_top_at": "Γ", "conduction_bottom_at": "near k = (0, 0, 0.25)", "valence_spin_splitting_meV": 0, "valence_spin_splitting_coefficient_α_eV_Å": 0, "conduction_spin_splitting_meV": 0, "conduction_spin_splitting_coefficient_α_eV_Å": 0}, "ground_state": {"method": "r²SCAN+rVV10", "program": "dft", "energy_above_hull_meV_per_atom": 0, "magnetic_order": "none"}, "notes_on_the_results": {"notes": ["Without the coupling, neither edge is a threefold level that lies clear of the other bands, so no split-off energy is given."]}, "run_times": {"this_property": ["r²SCAN single point (32 atoms, 3×3×3 k-mesh): 73 s on 4 vCPUs (Intel Xeon).", "r²SCAN single point (32 atoms, 54 k-points): 14 s on 16 vCPUs (Intel Xeon).", "r²SCAN single point with band energies, 2 runs (32 atoms, 3×3×3 k-mesh): 13 s (bands at 17 k-points) and 38 s (bands at 48 k-points) on 16 vCPUs (Intel Xeon).", "r²SCAN+SOC single point with band energies (32 atoms, 3×3×3 k-mesh, with a search for the band edges over many further k-points): 32 s on 16 vCPUs (Intel Xeon).", "Together these used 31 vCPU-minutes."]}}